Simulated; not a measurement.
{"formula": "SnSb4Te7", "space_group": "P-3m1", "property": "refractive index and optical absorption", "method": {"name": "r²SCAN+rVV10 by independent particles, moved to HSE06's gap, without excitons, local fields, phonons or spin–orbit coupling", "program": "dft", "known_error": "In our test on PbTe, whose gap spin–orbit coupling nearly closes, this method falsely made it a solar cell of 28% efficiency."}, "notes": ["Local fields would lower the index and the absorption most for light polarised perpendicular to its layers. In our tests on four layered semiconductors, that index less the one within the layers was 0.2 to 0.6 too high, so a large birefringence may be half the real one, and a small one many times too small or of the wrong sign. If p, d or f levels of Sb and Te form a band edge, spin–orbit coupling mixes them, which can brighten a weak or forbidden transition, though not one that parity forbids.", "The remaining notes are on the crystal's structure and ground state.", "The ground state's two gaps alone don't show whether spin–orbit coupling has inverted the bands.", "Without spin–orbit coupling, a narrow gap in r²SCAN+rVV10 of a compound of Sb, Te, Hg or Tl can be too wide as well as too narrow.", "With spin–orbit coupling a gap in r²SCAN+rVV10 is usually too narrow, unless the bands are inverted, so it needn't be nearer the real one than the gap without."], "caution": "Some of these results are doubtful; see the notes after them.", "values": {"refractive_index_at_long_wavelengths": 6.43, "electronic_permittivity": 41.3, "refractive_index_at_589_nm": 4.6, "refractive_index_at_589_nm_by_polarisation": {"across c": 4.21, "along c": 5.3}, "birefringence_at_long_wavelengths": 0.529, "birefringence_at_589_nm": 1.097, "abbe_number": null, "onset_of_direct_absorption_at_1_per_μm_eV": 0.56, "onset_above_band_gap_eV": 0.14, "onset_of_direct_absorption_at_10_per_μm_eV": 0.9, "direct_absorption_at_589_nm_per_μm": 120, "efficiency_of_an_ideal_solar_cell_0.5_μm_thick_by_direct_absorption_percent": 10.0}, "structure": {"cell": {"a": 4.316, "c": 24.254}, "sites": [["Sn", "1a", 0, 0, 0], ["Sb", "2d", "1/3", "2/3", 0.1598], ["Sb", "2d", "1/3", "2/3", 0.4191], ["Te", "1b", 0, 0, 0.5], ["Te", "2c", 0, 0, 0.2286], ["Te", "2d", "1/3", "2/3", 0.6505], ["Te", "2d", "1/3", "2/3", 0.9221]], "relaxed_in": "r²SCAN+rVV10", "starting_structure": "a calculated one from the Alexandria database"}, "ground_state": {"method": "r²SCAN+rVV10", "program": "dft", "energy_above_hull_meV_per_atom": 0, "magnetic_order": "none"}, "notes_on_the_results": {"notes": ["Spin–orbit coupling takes much of HSE06's gap, so this spectrum, which lacks it, may be far from the real one.", "Every transition is moved up by 0.12 eV, which makes the least direct gap 0.42 eV, as in HSE06. That is also its band gap.", "The transition across r²SCAN+rVV10's least direct gap, at A, is weak: its Kane energy 2|p|²/m is 0.56 eV, as a mean over polarisations (0.00 across c and 1.7 along c). The first transition at that point whose mean Kane energy is 1 eV or more lies 0.09 eV higher.", "The polarisations' onsets lie close together: their spread, from where one reaches 1 per μm to where all do, is 0.08 eV.", "Up to 7 eV, the mean ε₂, smoothed, has a peak of 64 at 1.8 eV.", "Light of 589 nm lies above the direct gap, so the index there is the real part of a complex one, which we haven't tested and which can change fast with the wavelength. The mean index doesn't rise from 656 nm to 486, where it is 5.60 and 3.36, so it has no Abbe number.", "Sunlight (AM1.5G) offers 66.8 mA/cm² above the band gap of 0.42 eV, of which a film 500 nm thick on a mirror, with no reflection at its front, absorbs 64.8. With only the radiative loss of a perfect absorber with that gap, a film's efficiency would be 10.0%.", "Spin–orbit coupling, which is left out, leaves little or no band gap, and may move the onsets too. A solar cell's efficiency could be far from this one.", "The onsets share the error of HSE06's gap. In our tests on 27 semiconductors to which it gave under 1 eV, HSE06 missed the measured gap by 0.2 eV on average.", "The remaining notes are on the crystal's structure and ground state.", "Learned potentials relaxed some other structures of this formula and put them higher, and DFT didn't calculate them, so one may still be lower."]}, "run_times": {"this_property": ["HSE06 single point with band energies, 2 runs (12 atoms, 98 k-points): 66 s (bands at 5 k-points) and 84 s (bands at 4 k-points) on 16 vCPUs (AMD EPYC).", "r²SCAN+rVV10 single point with independent-particle optics, 2 runs (12 atoms, 144 k-points): 45 s (1 k-point for the optics, 17 empty bands) and 9.7 min (68 empty bands) on 4 vCPUs (AMD EPYC).", "Together these used 82 vCPU-minutes."]}}